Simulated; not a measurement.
{"formula": "In4(P2S6)3", "space_group": "P2_1/c", "property": "orbital make-up of the electronic states", "method": {"name": "r²SCAN+rVV10, with Löwdin's projections of the states", "program": "our DFT code", "known_error": "In our tests on 61 crystals, our DFT code and VASP agreed within 0.05 eV on a centre and 1 point on a share nine times in ten, but another choice of orbitals often changes a share by 10 to 60% of itself, and typically moves a centre by 0.1 eV, or by 0.3 for an early metal's d and 0.7 for a metal's p."}, "notes": ["Our DFT code projects the states on free atoms' orbitals, made orthogonal by Löwdin's method, and our own script averages over energy, so counts and shares are approximate.", "A shell's centre is the mean energy of the middle 80% of its filled states, over all its element's atoms, and its marks are the means around their 10% and 90% points. Its count includes its share of the bonds, so a formally empty shell has one too.", "Energies are from the valence-band top, and states are counted down to −17 eV. A shell may have gaps between its marks, so its centre is a mean and needn't be a level. Weight in a distant band can pull a mark far out, and the centre too.", "The shares of the highest filled and the lowest empty state are means over any states that are degenerate with them. Those within 0.3 eV can differ, since a flatter band nearby can outweigh that state.", "The rest of the states lies in shells that aren't named, such as most elements' outer s, or in no orbital, as between the atoms.", "These states are calculated without spin–orbit coupling, which would split In 5p.", "The remaining notes are on the crystal's structure and ground state.", "The gap in r²SCAN+rVV10 is typically 20 to 30% too narrow, by our tests."], "structure": {"cell": {"a": 6.854, "b": 10.537, "c": 18.248, "beta": 107.34}, "sites": [["In", "4e", 0.0004, 0.1497, 0.3242], ["In", "4e", 0.002, 0.179, 0.0107], ["P", "4e", 0.1691, 0.0085, 0.8533], ["P", "4e", 0.1711, 0.5129, 0.6861], ["P", "4e", 0.1704, 0.0035, 0.516], ["S", "4e", 0.2463, 0.5057, 0.584], ["S", "4e", 0.2469, 0.5107, 0.9184], ["S", "4e", 0.2465, 0.1739, 0.9158], ["S", "4e", 0.2538, 0.0183, 0.7571], ["S", "4e", 0.2517, 0.6579, 0.0818], ["S", "4e", 0.2587, 0.6523, 0.4136], ["S", "4e", 0.2581, 0.6734, 0.7459], ["S", "4e", 0.2601, 0.1487, 0.2448], ["S", "4e", 0.2606, 0.1554, 0.5851]], "relaxed_in": "r²SCAN+rVV10", "starting_structure": "a measured one from the Crystallography Open Database"}, "values": {"filled_shells": {"In 5s": {"electrons_per_atom": 1.0, "centre_eV": -6.14, "lower_mark_eV": -12.2, "upper_mark_eV": -3.2}, "In 5p": {"electrons_per_atom": 1.6, "centre_eV": null, "lower_mark_eV": null, "upper_mark_eV": -1.8}, "P 3p": {"electrons_per_atom": 2.9, "centre_eV": null, "lower_mark_eV": null, "upper_mark_eV": -2.7}, "S 3p": {"electrons_per_atom": 4.5, "centre_eV": -2.55, "lower_mark_eV": -6.3, "upper_mark_eV": -0.6}}, "shares_within_0.3_eV_of_the_valence_band_top_percent": {"S 3p": 97, "P 3p": 1, "In 5p": 1, "the rest": 2}, "shares_within_0.3_eV_of_the_conduction_band_bottom_percent": {"In 5s": 43, "S 3p": 35, "P 3p": 5, "In 5p": 1, "the rest": 17}, "shares_of_the_highest_filled_state_percent": {"S 3p": 98, "the rest": 1}, "shares_of_the_lowest_empty_state_percent": {"In 5s": 42, "S 3p": 28, "P 3p": 4, "the rest": 25}}, "ground_state": {"method": "r²SCAN+rVV10", "program": "our DFT code", "energy_above_hull_meV_per_atom": 0, "magnetic_order": "none"}, "notes_on_the_results": {"notes": ["Part of In 5p lies far down, among the s bands, which pull its lower mark down to −14.5 eV, and can pull its centre too, which comes out at −6.18 eV, so neither is given as a value.", "Part of P 3p lies far down, among the s bands, which pull its lower mark down to −13.3 eV, and can pull its centre too, which comes out at −7.18 eV, so neither is given as a value."]}, "run_times": {"this_property": ["Our DFT code, r²SCAN+rVV10 single point with density of states (56 atoms, 36 k-points, 192-point k-mesh for the density of states): 12 min on 16 vCPUs (Intel Xeon)."]}}